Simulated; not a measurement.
{"formula": "Sc3Zr4Ti", "space_group": "Pmm2", "property": "plasma frequency and Fermi velocity", "method": {"name": "r²SCAN", "program": "The DFT code and BoltzTraP2 26.3.1", "known_error": "In our tests on 28 metals, its plasma frequencies missed the measured ones by 13% in the median and were mostly too high, most of all in the magnets Fe and FeSn, at 1.7 and 2.6 times the measured."}, "notes": ["BoltzTraP2 interpolated the bands from 1932 irreducible k-points. The sums over the Fermi surface are at 300 K, without spin–orbit coupling. The plasma frequency is Drude's, unscreened. All electrons are taken to have one mean free path λ, which isn't calculated. Correlations that make electrons heavier are left out.", "These are the figures of the magnetic order that is given, and can change much with that order."], "caution": "The crystal's structure or ground state is in some doubt; see the notes after the results.", "structure": {"cell": {"a": 3.17, "b": 4.916, "c": 11.693}, "sites": [["Sc", "1a", 0, 0, 0], ["Sc", "1b", 0, 0.5, 0.1333], ["Sc", "1c", 0.5, 0, 0.5079], ["Zr", "1a", 0, 0, 0.7405], ["Zr", "1b", 0, 0.5, 0.3989], ["Zr", "1c", 0.5, 0, 0.2463], ["Zr", "1d", 0.5, 0.5, 0.879], ["Ti", "1d", 0.5, 0.5, 0.6322]], "relaxed_in": "r²SCAN", "starting_structure": "a calculated one from the Alexandria database"}, "values": {"plasma_frequency_eV": 2.85, "rms_fermi_velocity_1e5_m_per_s": 2.59, "resistivity_times_mean_free_path_1e-16_ohm_m2": 16.7, "lowest_plasma_frequency_eV": 1.54, "highest_plasma_frequency_eV": 3.75, "resistivity_times_mean_free_path_along_best_axis_1e-16_ohm_m2": 10.4, "resistivity_times_mean_free_path_along_worst_axis_1e-16_ohm_m2": 53.9}, "ground_state": {"method": "r²SCAN", "program": "dft", "energy_above_hull_meV_per_atom": 70, "magnetic_order": "antiferromagnetic", "kind_of_order_is_decided_in_this_method": false}, "notes_on_the_results": {"notes": ["The plasma frequency is 3.75 eV along a, 2.82 along b and 1.54 along c, with a root mean square of 2.85. On their own k-mesh, these sums have 1.06 states per eV and atom at the Fermi level.", "The resistivity times λ is 10.4 × 10⁻¹⁶ Ω m² along a, 15.4 along b and 53.9 along c, with a harmonic mean of 16.7.", "The remaining notes are on the crystal's structure and ground state.", "The magnetic order is undecided, since the lowest states are too close to rank with confidence. DFT often gives a metal weak moments that the real one lacks, so this one's may not be real."]}, "run_times": {"this_property": ["r²SCAN single point with band energies, 13 runs (16 atoms, 280 k-points, spin-polarised): from 86 s (bands at 60 k-points) to 4.0 min (bands at 483 k-points) on 16 vCPUs (AMD EPYC), summing to 39 min.", "BoltzTraP2, band interpolation and Boltzmann transport, 5 runs (16 atoms): from 6 s (40 bands, 60 irreducible k-points) to 41 s (42 bands, 1,932 irreducible k-points) on 4 vCPUs (AMD EPYC), summing to 78 s.", "Together these used 11 vCPU-hours."]}}